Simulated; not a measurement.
{"material": "A stack of MoSe₂, WSe₂ and WSe₂, from the bottom, stacked as AbA BcB CbC", "series": ["A stack of MoSe₂, WSe₂ and WSe₂, from the bottom: the stacking changes"], "method": "Plane-wave PAW DFT in VASP, with static nuclei and a dipole correction, for a free-standing stack. It's relaxed in r²SCAN+rVV10 at 380 eV and 12×12 k-points, and again in each of rev-vdW-DF2, optB86b-vdW and LDA, on that method's own lattice. The layers are strained to one lattice, at which their tensions cancel, so there is no moiré. HSE06-D3(BJ) gives single points on the r²SCAN+rVV10 structures, at 350 eV and 9×9 k-points. Levels are generalised Kohn–Sham ones, on the mesh and the lines of symmetry, or for HSE06 on its mesh and at the main method's edges and valleys. Spin–orbit coupling is left out unless it's named, and starts with spin were tried in r²SCAN+rVV10. Each layer's type of structure is assumed, and it may never have been made in that form. The stacking is chosen, and keeps its threefold symmetry. It needn't be the lowest. The FFT grids are set by hand, so that compared runs share them, and VASP warns wherever one is under its accurate size.", "definitions": "A stacking's letters are its planes' sites from the bottom, with capitals for the anions and a space between layers. Two layers are parallel if the sites run the same way from the first plane of each to its second. The binding energy is against the layers alone on the same lattice, per area of one interface, and a spacing is between the facing planes of atoms. The potential's step is the electrostatic potential in the vacuum above less that below, and so is positive where the dipole points up. An electron's vacuum level is that much higher below than above. The polarisation is the dipole per area, which is ε₀ times the step. The moved electrons are those that cross the middle of a gap as the layers are put together.", "known_errors": ["Against measurements, r²SCAN+rVV10's mean absolute error, as a share of their mean, is 16% for the steps of BN's and four dichalcogenides' parallel stacks of 2 to 6 layers (chiefly Wang et al., arXiv:2108.07659, and Cao et al., arXiv:2407.20303; 14 values, mostly too low; 18% in changes between like cases, with 13 of 16 the right way; mark met); 0.3% for hexagonal layers' lattice constants, against their bulk crystals' (11 values, mostly too high; 2.2% in changes between like cases, with 53 of 53 the right way; mark met); 1.6% for the distances between layers' middles, against their bulk crystals' (13 values, mostly too high; 3.4% in changes between like cases, with 67 of 67 the right way; mark met). The marks are our own, and were set beforehand.", "r²SCAN+rVV10's steps are 10% off measured ones in bilayers and 20% in thicker stacks, for BN and dichalcogenides. It puts MoS₂'s above those of WS₂, MoSe₂ and WSe₂, where the one study of all four puts it lowest.", "The LDA has no long-range dispersion. Its binding energies in an early sample of bilayers differ from r²SCAN+rVV10's by 34% (144 cases, mostly below, and 50% at worst).", "Band edges and gaps weren't checked against measurements. These methods' gaps, HSE06's included, are usually under a free layer's quasiparticle gap."], "layers": [{"layer": "MoSe₂", "structure": "trigonal prismatic (H)", "r²SCAN+rVV10": {"own_lattice_constant_A": 3.302, "strain_percent": 0.02, "size_of_its_own_step_V": 0.0}}, {"layer": "WSe₂", "structure": "trigonal prismatic (H)", "r²SCAN+rVV10": {"own_lattice_constant_A": 3.303, "strain_percent": -0.01, "size_of_its_own_step_V": 0.0}}], "each_layer_against_the_one_below": ["parallel", "antiparallel"], "lattice_constant_A": {"r²SCAN+rVV10": 3.303, "rev-vdW-DF2": 3.297, "optB86b-vdW": 3.295, "LDA": 3.25}, "binding_energy_meV_per_A2": {"r²SCAN+rVV10": 21.88, "LDA": 13.04}, "spacings_from_the_bottom_A": {"r²SCAN+rVV10": [3.269, 3.265], "rev-vdW-DF2": [3.171, 3.175], "optB86b-vdW": [3.185, 3.187], "LDA": [3.066, 3.066]}, "potential's_step_mV": {"r²SCAN+rVV10": -12.7, "rev-vdW-DF2": -13.0, "optB86b-vdW": -11.1, "LDA": -22.3, "HSE06-D3(BJ)": -17.4}, "methods_agree_on_its_sign": "yes", "polarisation_pC_per_m": {"r²SCAN+rVV10": -0.112, "rev-vdW-DF2": -0.115, "optB86b-vdW": -0.098, "LDA": -0.197, "HSE06-D3(BJ)": -0.154}, "electrons_moved_up_across_each_gap_1e12_per_cm2": {"r²SCAN+rVV10": [0.31, 0.08]}, "gap_eV": {"r²SCAN+rVV10": 1.133, "rev-vdW-DF2": 1.051, "rev-vdW-DF2 with spin–orbit coupling": 0.952, "optB86b-vdW": 1.076, "LDA": 0.988, "HSE06": 1.502}, "valence_and_conduction_edges_against_the_vacuum_above_eV": {"r²SCAN+rVV10": [-5.147, -4.014], "rev-vdW-DF2": [-5.157, -4.106], "rev-vdW-DF2 with spin–orbit coupling": [-5.091, -4.139], "optB86b-vdW": [-5.121, -4.045], "LDA": [-5.135, -4.147], "HSE06": [-5.327, -3.825]}, "their_places": {"r²SCAN+rVV10": ["Γ, with 12%, 61% and 26% on the layers from the bottom", "K, with 100%, 0% and 0% on the layers from the bottom"], "rev-vdW-DF2 with spin–orbit coupling": ["K, with 0%, 2% and 98% on the layers from the bottom", "0.56 of the way from Γ to K, with 59%, 34% and 7% on the layers from the bottom"], "HSE06": ["Γ, with 12%, 61% and 27% on the layers from the bottom", "K, with 100%, 0% and 0% on the layers from the bottom"]}, "r²SCAN+rVV10_structure": {"cell_A": [[2.8604, -1.6514, 0.0], [2.8604, 1.6514, 0.0], [0.0, 0.0, 31.0]], "fractional_positions": {"Se": "0.0000 0.0000 0.2334; 0.0000 0.0000 0.3406; 0.3333 0.3333 0.4460; 0.3333 0.3333 0.5536; 0.6667 0.6667 0.6590; 0.6667 0.6667 0.7666", "Mo": "0.3333 0.3333 0.2870", "W": "0.6667 0.6667 0.4998; 0.3333 0.3333 0.7128"}}, "run_times": ["r²SCAN+rVV10 relaxation in VASP, 8 runs (3 atoms): 38 to 112 s each on 8 vCPUs (AMD EPYC).", "r²SCAN+rVV10 relaxation in VASP, 5 runs (3 to 9 atoms): 89 to 403 s each on 16 vCPUs (AMD EPYC, Intel Xeon).", "r²SCAN+rVV10 single point and bands in VASP (9 atoms): 300 s on 16 vCPUs (AMD EPYC).", "rev-vdW-DF2 relaxation in VASP, 11 runs (3 to 9 atoms): 27 to 284 s each on 8 vCPUs (AMD EPYC, Intel Xeon).", "rev-vdW-DF2 single point and bands in VASP (9 atoms): 218 s on 16 vCPUs (AMD EPYC).", "rev-vdW-DF2 single point and bands with spin–orbit coupling in VASP (9 atoms): 822 s on 32 vCPUs (AMD EPYC).", "optB86b-vdW relaxation in VASP, 11 runs (3 to 9 atoms): 34 to 547 s each on 8 vCPUs (AMD EPYC, Intel Xeon).", "optB86b-vdW single point and bands in VASP (9 atoms): 172 s on 16 vCPUs (AMD EPYC).", "LDA relaxation in VASP, 11 runs (3 to 9 atoms): 19 to 286 s each on 8 vCPUs (AMD EPYC).", "LDA single point and bands in VASP (9 atoms): 267 s on 16 vCPUs (AMD EPYC).", "r²SCAN+rVV10 single points with spin in VASP (9 atoms): 451 s on 16 vCPUs (AMD EPYC).", "r²SCAN+rVV10 single points of the layers, together and alone, in VASP (9 atoms): 278 s on 16 vCPUs (AMD EPYC).", "HSE06-D3(BJ) single point in VASP (9 atoms): 3,552 s on 32 vCPUs (AMD EPYC)."]}